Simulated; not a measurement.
{"material": "amorphous Sn₆₅In₃₅ oxide", "nominal_atomic_percent": {"In": 12.39, "O": 64.6, "Sn": 23.01}, "how_its_cells_were_made": "The learned potential PET-MAD-S 1.6 cooled 6 melts of about 98 atoms (starting temperature 3500 to 3900 K) at 77 to 86 K/ps, with its pressure corrected to DFT's, to 45% of their starting temperature, and then to 300 K in a few ps. VASP, in r²SCAN+rVV10 without spin, then relaxed each glass's atoms and volume at 0 K. Springs kept the hot anions from pairing. So fast a quench leaves more disorder than a real glass has, and the composition may really crystallise or unmix.", "cell": "Number 3 of 6. One cell's values scatter about the glass's.", "atoms_in_the_cell": {"In": 12, "O": 62, "Sn": 22}, "structure": {"method": "A learned potential's quench, last relaxed in r²SCAN+rVV10 by our DFT code.", "cubic_cell_side_angstrom": 10.8, "positions_angstrom": {"In": [[2.47, 0.21, 8.77], [4.27, 5.64, 6.33], [8.31, 4.74, 2.71], [8.46, 1.88, 4.6], [9.63, 6.96, 8.45], [0.81, 2.17, 3.7], [3.41, 6.24, 0.13], [2.42, 9.71, 1.34], [0.03, 6.56, 0.81], [2.77, 2.69, 6.23], [7.58, 0.86, 9.01], [5.38, 2.5, 4.03]], "O": [[5.61, 8.67, 2.44], [2.39, 5.73, 7.49], [10.02, 3.29, 2.59], [8.37, 7.64, 6.92], [9.13, 6.63, 1.98], [3.27, 0.25, 6.8], [1.49, 6.5, 10.1], [8.8, 9.97, 8.64], [10.48, 5.25, 7.66], [6.15, 2.33, 9.55], [4.38, 10.21, 8.95], [3.67, 0.6, 0.98], [8.94, 2.46, 8.44], [3.84, 8.26, 0.33], [8.16, 5.5, 8.98], [8.28, 1.98, 0.16], [6.6, 7.47, 10.75], [9.73, 7.9, 10.29], [1.72, 9.02, 5.43], [0.34, 8.39, 8.01], [9.92, 10.56, 0.65], [3.54, 1.67, 4.51], [0.62, 8.5, 1.79], [4.62, 3.12, 0.72], [3.23, 1.94, 9.51], [0.41, 0.42, 8.44], [9.24, 0.5, 6.13], [0.49, 6.76, 5.57], [4.19, 4.22, 4.63], [6.54, 10.57, 10.65], [6.67, 0.9, 4.89], [6.03, 8.27, 8.38], [7.95, 9.44, 2.33], [10.15, 8.71, 4.15], [7.38, 8.92, 4.99], [2.88, 8.68, 3.1], [4.26, 3.65, 7.33], [2.23, 3.21, 2.43], [5.33, 7.17, 5.21], [1.23, 3.06, 7.75], [6.36, 5.67, 6.89], [9.65, 0.84, 3.11], [6.8, 6.37, 3.25], [10.47, 4.55, 10.35], [2.9, 6.55, 4.64], [4.63, 9.79, 4.88], [1.38, 4.02, 4.88], [7.23, 3.37, 3.84], [3.91, 5.93, 2.16], [4.92, 5.46, 9.55], [0.82, 1.84, 0.34], [6.6, 10.61, 7.31], [7.62, 4.57, 0.75], [1.14, 1.31, 5.62], [9.81, 3.05, 5.72], [2.7, 4.24, 10.28], [5.98, 1.02, 2.49], [1.54, 0.2, 3.07], [1.07, 6.02, 2.7], [3.7, 8.0, 7.24], [1.66, 9.75, 10.22], [8.84, 5.54, 4.79]], "Sn": [[2.64, 4.89, 3.44], [2.66, 2.41, 0.65], [6.35, 10.14, 3.67], [2.66, 10.65, 4.8], [9.94, 9.71, 2.51], [10.5, 1.77, 7.18], [5.58, 1.36, 0.6], [1.79, 7.62, 6.91], [10.55, 9.66, 9.66], [10.52, 4.93, 5.69], [7.31, 6.78, 5.31], [7.39, 7.59, 1.77], [8.27, 9.65, 6.66], [1.09, 7.76, 3.84], [4.5, 3.47, 9.3], [9.89, 1.74, 1.24], [4.82, 9.66, 7.01], [1.21, 4.74, 8.95], [6.47, 6.41, 8.77], [5.38, 9.02, 10.17], [8.6, 3.83, 10.02], [4.41, 7.44, 3.48]]}}, "density": {"method": "The volume that VASP's r²SCAN+rVV10 gave after the learned potential's quench.", "known_error": "It was 4% from the measured density (root mean square) in 45 oxide glasses and dense films.", "g_per_cm3": 6.57}, "thermal_conductivity": {"method": "Calculated by the harmonic theory of Allen and Feldman, in r²SCAN+rVV10 without spin, by our plane-wave PAW DFT code. That relaxed the cell's atoms again at its volume, to 0.003 eV/Å, and found its force constants by perturbation theory, at 500 eV and Γ. They were interpolated to 4×4×4 wavevectors, with the long-ranged forces of the Born charges. A mode's diffusivity sums its couplings to the others by the heat flux, and we gave that sum's delta function a Gaussian's standard deviation of 1.1 meV, which is four spacings of the lower half of the modes. The modes have Bose–Einstein statistics, and the structure is frozen at every temperature. Anharmonicity, the long free paths of sound waves, any electrons' heat and a film's interfaces are left out.", "known_error": "It usually reads low, and it failed its check on films. For about 55 bulk oxide glasses at room temperature, it gave a median 0.8 of the measured value, and 0.65 to 1.1 for eight in ten. About a quarter of those were measured as diffusivities, which we multiplied by our own heat capacities. For 19 oxide and nitride films the median was 0.8 too, but that range was 0.5 to 1.6, and it predicted the changes between one laboratory's films no better than assuming none. In–Zn and In–Ga–Zn oxides read 0.45 to 0.75, and no oxide of Hf or Zr could be checked. Other temperatures are nearly unchecked, and the cold values can be much lower still, as Si₃N₄'s was at 100 K.", "at_300_k_w_per_m_k": 0.78, "along_x_y_and_z_at_300_k_w_per_m_k": [0.789, 0.79, 0.761], "by_temperature_w_per_m_k": {"100 K": 0.426, "150 K": 0.565, "200 K": 0.663, "250 K": 0.731, "300 K": 0.78, "400 K": 0.839, "500 K": 0.872, "600 K": 0.891}}, "dielectric_response": {"method": "Perturbation theory in r²SCAN+rVV10 by our DFT code, on a shifted 2×2×2 mesh, with the ions' part from the harmonic modes at Γ. One soft mode can dominate that part in a cell.", "known_error": "These weren't themselves checked against measurements. In 356 oxide cells both constants were a median 2% above those of a method in VASP, whose static constant erred by about 25% against measured oxides. That one was 1.6 to 1.8 times too high for five of nine films with much La or Zr, and only 0.4 to 0.6 of the four highest measured constants, those of Nb₂O₅, SrTa₂O₆, LaLuO₃ and a bismuth borate.", "electronic_dielectric_constant": 4.33, "static_dielectric_constant": 16.1, "mean_born_charges_e": {"In": 3.34, "O": -2.08, "Sn": 4.05}}, "run_times": ["r²SCAN+rVV10 relaxation, perturbation theory with a field and Allen–Feldman sums in our DFT code (96 atoms): 619 s on 16 vCPUs (AMD EPYC)."]}